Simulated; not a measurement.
{"step": "CH3C(N)NH* → CH3C(N)N* + H*", "face": "CoAl(110)", "about": "Part of a network of reactions for the thermal atomic layer deposition of CoAl on itself. The slab was cut from the crystal at rev-vdW-DF2's lattice (a = 2.839 Å), and is 6.2 Å thick, with its lowest 50% of atoms held and Al and Co outermost. It's the face that NiAl and RhAl have lowest in rev-vdW-DF2, and its surface energy is 5% above that of CoAl's own lowest, (210), at the middle of the film's range of chemical potentials. In rev-vdW-DF2's tests of this slab with Cl, CO and an adatom, a finer k-mesh than the energies' moved an energy of adsorption by up to 0.02 eV (0.8%), a wider cell (where the site was the same) by 0.006 eV (0.3%), and more held layers by 0.04 eV (1.9%), where the percentages are of those energies' mean size. The clean slab has no moment in rev-vdW-DF2, but r²SCAN+rVV10 has a magnetic state that is 41 meV an atom lower, which isn't used.", "method": "Plane-wave PAW DFT in our DFT code. rev-vdW-DF2 made the structures and vibrations, from starts that learned potentials proposed, and r²SCAN+rVV10, optB88-vdW and RPBE are single points on those structures. optB88-vdW is close kin to rev-vdW-DF2, so their agreement shows little, and RPBE has no dispersion, so it binds large fragments too weakly. A star marks what is adsorbed. Each fragment is alone in its cell on a clean face, where a film that grows is crowded and rough. Energies are electronic, with no zero-point energy unless they say so. The slab is Al32Co32, with its lowest 32 atoms held, in a cell of 0.91 nm² by 22.5 Å, with a dipole correction. Its k-mesh is 2×2 shifted for structures and 3×3 shifted for energies, which are extrapolated from a Gaussian smearing of 0.2 eV. Each energy had a search for lower electronic states. rev-vdW-DF2's also tested for a magnet, and the other methods have spin only where it found one. Wavenumbers are with the slab held still, so by the reduced mass the stretch of a bond to one of its atoms is too low, by up to about half where that atom is much the lighter. Reactants and products are each at their lowest found, and apart, from runs that aren't among those timed here. Atoms count as bonded within 1.22 times the sum of their covalent radii plus 0.1 Å, and hollows of different stacking aren't told apart.", "search": "The learned potential PET-MAD began 18 scans and 40 guesses with the bonds half made, and refined the lowest, which it also tried at 24 other places. Another learned potential climbed from 32 copies of the lowest tops. DFT tried 2 of the lowest paths, and a lower one may exist. Moves between sites and conformers are taken to be faster than the step. One calculator jumped between all these structures, which is the likely cause of any warning on its trajectory's energy.", "known_errors": ["Against 15 barriers of small molecules on Ru, Rh, Ir and NiAl, derived from measurements (three are those of functionals that match molecular beams, one of them RPBE), the mean absolute error was 0.41 eV (46% of the mean size) in rev-vdW-DF2, 0.50 (55%) in r²SCAN+rVV10, 0.35 (39%) in optB88-vdW and 0.16 (18%) in RPBE. On average rev-vdW-DF2 put the 7 from the gas 0.56 eV (77%) too low, the 5 splittings on the surface 0.29 eV (31%) too low and the 3 recombinations 0.28 eV (22%) too high. In rev-vdW-DF2, 29 differences between them of over 0.2 eV (0.87 on average) were 58% off, and 86% had the right sign. So rev-vdW-DF2 missed our pass mark (0.2 eV and 25%, with differences under 50% off and 85% right in sign). RPBE met it. Trends between faces are barely tested. No measured case had a halogen, a precursor or a large ligand, or was on Mo or a silicide.", "A random 162 steps were searched again on PET-MAD alone, about three times as hard and from another seed. In rev-vdW-DF2 its top was over 0.1 eV lower (about 14% of a typical barrier) in 24, and that much higher in 11. Only 10 of the lower ones were converged saddles that lead to the products, and those were at most 0.5 eV lower.", "As a test of the program alone, VASP made r²SCAN+rVV10 single points on the same structures for 1099 steps of smaller fragments without spin. Its barriers differed from our DFT code's by a mean 0.004 eV (0.6% of their mean size), and by at most 0.03."], "outcome": "The top is a saddle that was converged on DFT's forces, with a negative curvature along its mode. DFT relaxations from its two sides gave the structures before and after it. Those could stop at 0.05 eV/Å, so either may be a shelf and no true minimum.", "top_above_the_reactants_eV": {"rev-vdW-DF2": 0.93, "r²SCAN+rVV10": 0.99, "optB88-vdW": 0.96, "RPBE": 1.05, "range": "0.12 eV, 12% of their mean size (0.06 eV without RPBE)"}, "reaction_energy_eV": {"rev-vdW-DF2": -0.29, "r²SCAN+rVV10": -0.29, "optB88-vdW": -0.27, "RPBE": -0.17, "range": "0.12 eV, 47% of their mean size (0.02 eV without RPBE)", "signs": "agree"}, "rates": {"about": "By transition-state theory, at kT/h over the highest in free energy of the top and the two sides, with no tunnelling, diffusion or count of equivalent paths. Where two fragments meet, a constant is per site, and is to be multiplied by both coverages. The adsorbate's atoms vibrate harmonically on a rigid slab, with imaginary modes and those under 50 cm⁻¹ raised to that, which understates the entropy of what is loosely bound.", "°C": [200, 300, 400], "forward": {"rev-vdW-DF2_zero_point_change_to_the_top_eV": -0.19, "rev-vdW-DF2_prefactor_over_the_top_at_300_°C_per_s": "8.0e+12", "log10_rate_constant_per_s": {"rev-vdW-DF2": [5.0, 6.5, 7.5], "r²SCAN+rVV10": [4.3, 5.9, 7.0], "optB88-vdW": [4.6, 6.1, 7.2], "RPBE": [3.7, 5.4, 6.6], "range": [1.3, 1.1, 0.9], "range_without_RPBE": [0.7, 0.6, 0.5]}}, "backward": {"rev-vdW-DF2_zero_point_change_to_the_top_eV": -0.02, "rev-vdW-DF2_prefactor_over_the_top_at_300_°C_per_s": "8.8e+12", "log10_rate_constant_per_s": {"rev-vdW-DF2": [0.2, 2.5, 4.1], "r²SCAN+rVV10": [-0.5, 1.9, 3.6], "optB88-vdW": [0.0, 2.3, 3.9], "RPBE": [0.1, 2.4, 4.0], "range": [0.7, 0.6, 0.5], "range_without_RPBE": [0.7, 0.6, 0.5]}}}, "in_rev-vdW-DF2": {"apart": {"CH3C(N)NH*": "C to 1 Co; N to 1 Al and 2 Co; N to 1 Al and 1 Co", "CH3C(N)N*": "C to 1 Co; N to 2 Al and 1 Co; N to 1 Al and 2 Co", "H*": "H to 2 Co"}, "along_the_path": {"before": {"eV_against_the_top_on_the_structures_mesh": -0.7, "parting_N7–H8_Å": 1.03, "bonded": "C to 1 Co; N to 2 Al and 1 Co; N to 1 Al and 1 Co"}, "top": {"eV_against_the_top_on_the_structures_mesh": 0.0, "parting_N7–H8_Å": 1.39, "bonded": "C to 1 Co; N to 2 Al and 1 Co; N to 1 Al and 2 Co; H to 1 Co"}, "after": {"eV_against_the_top_on_the_structures_mesh": -1.07, "parting_N7–H8_Å": 2.87, "bonded": "C to 1 Co; N to 2 Al and 1 Co; N to 1 Al and 2 Co; H to 2 Co"}}, "at_the_top": {"bonds_to_the_slab_Å": {"C5–Co(s)": [1.96], "N6–Al(s)": [1.94, 1.99], "N6–Co(s)": [2.0], "N7–Al(s)": [1.92], "N7–Co(s)": [2.0, 2.07], "H8–Co(s)": [1.56]}, "own_bonds_Å": {"C1–H2": 1.1, "C1–H3": 1.1, "C1–H4": 1.1, "C1–C5": 1.5, "C5–N6": 1.37, "C5–N7": 1.41}, "bader_charge_e": -1.95, "bader_charges_e": {"C1": 0.04, "H2": 0.03, "H3": 0.03, "H4": 0.03, "C5": 0.7, "N6": -1.59, "N7": -1.27, "H8": 0.08}, "work_function_eV": {"clean": 5.0, "with_it": 4.37}, "d_band_centre_of_the_bonded_atoms_when_clean_eV": -0.72, "largest_move_of_a_slab_atom_Å": 0.24, "wavenumbers_cm-1": "1027i 139 169 205 283 346 354 396 450 529 596 677 883 962 1009 1168 1293 1354 1416 1423 1741 2930 2999 3036", "structure_Å": "C1 0.00 0.00 2.90; H2 -0.88 0.66 2.93; H3 0.58 0.17 3.83; H4 -0.32 -1.05 2.88; C5 0.87 0.30 1.72; N6 1.79 -0.59 1.23; N7 0.93 1.60 1.20; H8 2.20 2.11 1.42; Co(s) 0.59 0.11 -0.20; Al(s) 3.21 -0.01 0.04; Al(s) 1.47 -2.23 0.14; Al(s) -0.36 2.51 0.10; Co(s) 2.25 2.30 -0.13"}}, "run_times": ["a search for a fragment's poses with the learned potential PET-MAD (72 atoms): 400 s on 16 vCPUs (AMD EPYC).", "a search for a step's saddles with the learned potential PET-MAD (72 atoms): 703 s on 16 vCPUs (AMD EPYC).", "rev-vdW-DF2 search for a saddle and its ends in our DFT code, with the learned potential PET-MAD choosing the steps (72 atoms): 354 s on 16 vCPUs (AMD EPYC).", "rev-vdW-DF2 relaxation of a slab in our DFT code (64 atoms): 17 s on 16 vCPUs (AMD EPYC).", "rev-vdW-DF2 single point on a slab in our DFT code, with a search for lower electronic states, 3 runs (64 to 72 atoms): 11 to 1,559 s each on 16 vCPUs (AMD EPYC).", "r²SCAN+rVV10 single point on a slab in our DFT code, with a search for lower electronic states, 2 runs (64 to 72 atoms): 62 to 82 s each on 16 vCPUs (AMD EPYC).", "optB88-vdW single point on a slab in our DFT code, with a search for lower electronic states, 2 runs (64 to 72 atoms): 23 to 30 s each on 16 vCPUs (AMD EPYC).", "RPBE single point on a slab in our DFT code, with a search for lower electronic states, 2 runs (64 to 72 atoms): 15 to 21 s each on 16 vCPUs (AMD EPYC).", "searches for saddles and their ends with a learned potential, and not DFT (72 atoms): 15 s on one shared H100.", "rev-vdW-DF2 force constants of an adsorbate by finite differences in our DFT code, 2 runs (72 atoms): 189 to 430 s each on 16 vCPUs (AMD EPYC, Intel Xeon)."]}